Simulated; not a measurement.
{"formula": "Mg3BiSb", "space_group": "P3m1", "property": "dielectric response", "method": {"name": "r²SCAN perturbation theory for the field, and r²SCAN+rVV10 finite displacements for the vibrations, at 0 K", "program": "dft", "known_error": "In our tests against measurements, in r²SCAN, electronic permittivities of main-group and closed-shell compounds were typically 4% too high (65 crystals), and static ones from 20 to 40 were 16% off (20, mostly measured at room temperature)."}, "notes": ["In our tests on crystals that have gaps under 1.5 eV and no Pb or Bi, the electronic permittivity was up to 40% off.", "The indices and the reflectance, at normal incidence, hold well below the gap and above the vibrations, and the polarisability is by Clausius and Mossotti's relation. A single permittivity is a mean over directions, and the single index and the reflectance follow from the mean electronic permittivity. The principal indices are listed lowest first, and the birefringence is their spread.", "Tensors have x along a and y in the plane of a and b, and a Born tensor is that of the atom at its site's listed position, with a row for each direction of the field. An element's sites are numbered in the structure's order.", "The listed frequencies are harmonic, at Γ and transverse, with each degenerate set given once. Stability away from Γ wasn't calculated.", "The static permittivity is for a cell that keeps its shape, so it leaves out any part from a piezoelectric strain.", "The remaining notes are on the crystal's structure and ground state.", "The ground state's two gaps alone don't show whether spin–orbit coupling has inverted the bands.", "Without spin–orbit coupling, the gap in r²SCAN+rVV10 of a compound of Pb, Bi or Po can be far wider than the real one, as it is in PbTe and Bi₂Te₃.", "With spin–orbit coupling a gap in r²SCAN+rVV10 is usually too narrow, unless the bands are inverted, so it needn't be nearer the real one than the gap without."], "caution": "Some of these results are doubtful; see the notes after them.", "structure": {"cell": {"a": 4.599, "c": 7.295}, "sites": [["Mg", "1a", 0, 0, 0], ["Mg", "1b", "1/3", "2/3", 0.2624], ["Mg", "1c", "2/3", "1/3", 0.6403], ["Bi", "1a", 0, 0, 0.412], ["Sb", "1b", "1/3", "2/3", 0.8627]], "relaxed_in": "r²SCAN+rVV10", "starting_structure": "a calculated one from the Materials Project"}, "values": {"static_permittivity": 27.1, "electronic_permittivity": 12.8, "ionic_permittivity": 14.3, "refractive_index": 3.58, "principal_refractive_indices": [3.495, 3.495, 3.741], "birefringence": 0.246, "reflectance_below_the_gap": 0.317, "electronic_polarisability_Å3_per_formula_unit": 25.4, "static_permittivity_tensor": [[26.3, 0, 0], [0, 26.3, 0], [0, 0, 28.8]], "electronic_permittivity_tensor": [[12.2, 0, 0], [0, 12.2, 0], [0, 0, 14.0]], "born_charges_e": [{"site": "Mg1", "mean": 1.8, "tensor": [[1.76, 0, 0], [0, 1.76, 0], [0, 0, 1.88]]}, {"site": "Mg2", "mean": 1.75, "tensor": [[1.8, 0, 0], [0, 1.8, 0], [0, 0, 1.65]]}, {"site": "Mg3", "mean": 3.17, "tensor": [[3.17, 0, 0], [0, 3.17, 0], [0, 0, 3.16]]}, {"site": "Bi", "mean": -3.23, "tensor": [[-3.31, 0, 0], [0, -3.31, 0], [0, 0, -3.08]]}, {"site": "Sb", "mean": -3.49, "tensor": [[-3.43, 0, 0], [0, -3.43, 0], [0, 0, -3.61]]}], "infrared_active_frequencies_cm-1": [68, 104, 124, 142, 216, 218, 238, 249], "permittivity_that_each_adds": [0.01, 0.04, 7.47, 4.88, 1.85, 0.0, 0.04, 0.03], "other_optical_frequencies_cm-1": [], "highest_polar_longitudinal_frequency_cm-1": 250}, "ground_state": {"method": "r²SCAN+rVV10", "program": "dft", "energy_above_hull_meV_per_atom": 6, "magnetic_order": "none"}, "notes_on_the_results": {"notes": ["The least direct gap is only 1.07 eV in r²SCAN+rVV10, whose gaps are usually too narrow, and spin–orbit coupling is left out, so the electronic permittivity and the figures that follow from it may be far off.", "Of the 14.3 that the ions add to the mean permittivity, 7.47 comes from the vibration at 124 cm⁻¹ (kinetic energy 94% Mg), 4.88 from that at 142 cm⁻¹ (82% Mg and 15% Sb) and 1.85 from that at 216 cm⁻¹ (88% Mg). The polar vibrations' mean frequency, weighted by what each adds and taken over inverse squares, is 136 cm⁻¹.", "The lowest optical vibration's kinetic energy is 54% Sb and 39% Bi, and the highest one's 97% Mg.", "Spin–orbit coupling more than halves the gap in r²SCAN+rVV10, so these values, which leave it out, may be far off."]}, "run_times": {"this_property": ["r²SCAN+rVV10 finite-difference Γ-point phonons with their ground state (5 atoms, 240 k-points): 82 s on 4 vCPUs (Intel Xeon Platinum 8488C).", "r²SCAN DFPT permittivity and Born charges with their ground state (5 atoms, 240 k-points, further k-points of its own for the field's response): 1.7 min on 4 vCPUs (Intel Xeon 6975P-C).", "Together these used 12 vCPU-minutes."]}}